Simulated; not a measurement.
{"formula": "Ba6ZnIn", "space_group": "I4/mmm", "property": "electric field gradients and quadrupole couplings", "method": {"name": "r²SCAN", "program": "dft", "known_error": "In our tests on 74 crystals, none a known magnet or with a U, 83 quadrupole couplings lay typically 10% from the measured ones, but small ones can be far off, and in four salts with nearly degenerate d orbitals Fe's Mössbauer splittings were mostly 1.6 to 3 times too large."}, "notes": ["The gradients are for atoms at rest. Vzz is the tensor's principal value of largest size. A coupling is the size of eQVzz/h, for the isotope's tabulated quadrupole moment Q (Stone, IAEA, INDC(NDS)-0833, 2021). A site's number counts its element's sites in the structure's order.", "Spin–orbit coupling is left out, which can move the gradients at and beside In. In our tests it moved some heavy elements' by next to nothing, and Bi's in Bi₂Se₃ by over half.", "The remaining notes are on the crystal's structure and ground state.", "r²SCAN can give a metal moments that are too large, or that the real one lacks, and can choose the wrong order."], "caution": "Some of these results are doubtful; see the notes after them.", "values": {"sites": {"Ba1": {"Vzz_1e21_V_per_m2": -3.73, "asymmetry": 0.0, "isotope": "137Ba", "quadrupole_coupling_size_MHz": 21.3, "highest_NQR_line_MHz": 10.6}, "Ba2": {"Vzz_1e21_V_per_m2": -2.42, "asymmetry": 0.16, "isotope": "137Ba", "quadrupole_coupling_size_MHz": 13.8, "highest_NQR_line_MHz": 6.93}, "Zn": {"Vzz_1e21_V_per_m2": -0.58, "asymmetry": 0.0, "isotope": "67Zn", "quadrupole_coupling_size_MHz": 1.7, "highest_NQR_line_MHz": 0.51}, "In": {"Vzz_1e21_V_per_m2": 1.82, "asymmetry": 0.0, "Vzz_axis": "along c", "isotope": "115In", "quadrupole_coupling_size_MHz": 34.0, "highest_NQR_line_MHz": 5.67}}}, "structure": {"cell": {"a": 6.044, "c": 22.5}, "sites": [["Ba", "4e", 0, 0, 0.2538], ["Ba", "8g", 0, 0.5, 0.0863], ["Zn", "2a", 0, 0, 0], ["In", "2b", 0, 0, 0.5]], "relaxed_in": "r²SCAN", "starting_structure": "a calculated one from the Alexandria database"}, "ground_state": {"method": "r²SCAN", "program": "dft", "energy_above_hull_meV_per_atom": 34, "magnetic_order": "ferromagnetic", "kind_of_order_is_decided_in_this_method": false}, "notes_on_the_results": {"notes": ["The run for the nuclei lost most of the crystal's weak moments, so its values aren't those of the magnetic state.", "At Ba1, Ba2 and Zn, a coarser mesh of k-points may change the gradient by up to a quarter, or by 0.04 × 10²¹ V/m² where it is small.", "The remaining notes are on the crystal's structure and ground state.", "The magnetic order is undecided, since a rougher run with opposed spins, which are slight within the atomic spheres, ended near or below parallel spins and wasn't followed up."]}, "run_times": {"this_property": ["r²SCAN single point with electric field gradients, 2 runs (8 atoms, spin-polarised): 30 s (512 k-points) and 98 s (1,125 k-points) on 16 vCPUs (AMD EPYC).", "r²SCAN single point, 2 runs (8 atoms, 243 k-points, spin-polarised): 71 to 72 s each on 16 vCPUs (AMD EPYC).", "Together these used 72 vCPU-minutes."]}}